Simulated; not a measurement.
{"formula": "C4H10Sb", "space_group": "P-1", "property": "refractive index and optical absorption", "method": {"name": "r²SCAN+rVV10 by independent particles, moved to HSE06's gap, without excitons, local fields, phonons or spin–orbit coupling", "program": "dft", "known_error": "In our tests on three crystals of molecules or rare-gas atoms the refractive index was 6 to 9% too high, partly because their relaxed cells are denser than the measured ones."}, "notes": ["Local fields, which are strong in a molecule or a molecular ion, would lower the index most along its bonds, and can halve the birefringence. If p, d or f levels of Sb form a band edge, spin–orbit coupling mixes them, which can shrink the spread between polarisations.", "The onsets rest on HSE06's gap, which is too narrow in such crystals, and leave out excitons, which lower a real edge and so take back much of that error, or reverse it. In our two tests, that gap lay 0.3 and 0.4 eV above the measured edge of absorption.", "Coordinates of k are in the reciprocal axes of the conventional cell."], "caution": "The crystal's structure or ground state is in some doubt; see the notes after the results.", "values": {"refractive_index_at_long_wavelengths": 2.08, "electronic_permittivity": 4.47, "refractive_index_at_589_nm": 2.58, "refractive_index_at_589_nm_by_polarisation": {"at 44° from c": 1.83, "at 25° from b": 1.89, "along a": 4.03}, "birefringence_at_long_wavelengths": 0.827, "birefringence_at_589_nm": 2.195, "abbe_number": null, "onset_of_direct_absorption_at_1_per_μm_eV": 1.88, "onset_above_band_gap_eV": 0.0, "onset_of_direct_absorption_at_10_per_μm_eV": 1.92, "direct_absorption_at_589_nm_per_μm": 16, "efficiency_of_an_ideal_solar_cell_0.5_μm_thick_by_direct_absorption_percent": 25.4}, "structure": {"cell": {"a": 6.341, "b": 8.704, "c": 11.503, "alpha": 109.9, "beta": 92.09, "gamma": 100.67}, "sites": [["C", "2i", 0.1079, 0.2224, 0.0238], ["C", "2i", 0.1771, 0.6631, 0.4776], ["C", "2i", 0.2168, 0.1522, 0.3416], ["C", "2i", 0.2427, 0.1535, 0.9192], ["C", "2i", 0.2696, 0.8164, 0.4464], ["C", "2i", 0.292, 0.6129, 0.7924], ["C", "2i", 0.3132, 0.5053, 0.8703], ["C", "2i", 0.3384, 0.0275, 0.261], ["Sb", "2i", 0.221, 0.2388, 0.7612], ["Sb", "2i", 0.2341, 0.7668, 0.2471], ["H", "2i", 0.065, 0.8202, 0.0067], ["H", "2i", 0.0036, 0.6202, 0.4492], ["H", "2i", 0.0475, 0.126, 0.3048], ["H", "2i", 0.1421, 0.359, 0.0601], ["H", "2i", 0.1238, 0.598, 0.7575], ["H", "2i", 0.1396, 0.1824, 0.1021], ["H", "2i", 0.1928, 0.9204, 0.4927], ["H", "2i", 0.2009, 0.017, 0.8806], ["H", "2i", 0.2195, 0.1523, 0.4367], ["H", "2i", 0.2164, 0.5335, 0.9486], ["H", "2i", 0.2007, 0.6888, 0.5777], ["H", "2i", 0.2537, 0.5586, 0.4317], ["H", "2i", 0.2882, 0.2796, 0.3473], ["H", "2i", 0.3311, 0.0263, 0.1656], ["H", "2i", 0.3526, 0.7459, 0.8461], ["H", "2i", 0.3835, 0.5808, 0.7118], ["H", "2i", 0.4148, 0.1892, 0.9525], ["H", "2i", 0.4428, 0.8578, 0.4748], ["H", "2i", 0.4808, 0.5246, 0.9074], ["H", "2i", 0.5093, 0.0601, 0.2964]], "relaxed_in": "r²SCAN+rVV10", "starting_structure": "a measured one from the Crystallography Open Database"}, "ground_state": {"method": "r²SCAN+rVV10", "program": "dft", "energy_above_hull_meV_per_atom": 109, "magnetic_order": "none"}, "notes_on_the_results": {"notes": ["Every transition is moved up by 0.38 eV, which makes the least direct gap 1.88 eV, as in HSE06. That is also its band gap.", "The transition across r²SCAN+rVV10's least direct gap, at the zone-boundary point k = (0.5, 0, 0), is allowed: its Kane energy 2|p|²/m is 6.37 eV, as a mean over polarisations.", "Some polarisation reaches 1 per μm at 1.88 eV, and at 3.49 eV all of them do, a spread of 1.61 eV. The first polarisation lies at 5° from a and the last at 31° from b, 90° apart.", "Up to 9 eV, the mean ε₂, smoothed by 0.1 eV, has peaks of 7.1 at 2.2 eV and 2.9 at 7.6 eV.", "Light of 589 nm lies above the direct gap, so the index there is the real part of a complex one, which we haven't tested and which can change fast with the wavelength. The mean index doesn't rise from 656 nm to 486, where it is 2.99 and 1.75, so it has no Abbe number.", "The mean indices, the absorption, its onsets and the efficiency are from n and k averaged over the three principal polarisations, whose permittivities are the eigenvalues of the complex tensor. The electronic permittivity is the mean of those eigenvalues in the static limit, and so needn't be the mean index squared. At 589 nm the three polarisations have indices of 1.84, 1.89 and 4.03, and coefficients 4πk/λ of 0.16, under 0.01 and 47 per μm. The onsets that are given for single polarisations are for linear ones, which needn't be these. Where the polarisations differ much, a real film or powder can be far from their mean, depending on its grains' size and orientation.", "Sunlight (AM1.5G) offers 17.5 mA/cm² above the band gap of 1.88 eV, of which a film 500 nm thick on a mirror, with no reflection at its front, absorbs 17.5. With only the radiative loss of a perfect absorber with that gap, a film's efficiency would be 25.4%.", "The remaining notes are on the crystal's structure and ground state.", "Its volume ends 6% smaller than in the measured structure from which it began. The calculation leaves out thermal and zero-point expansion.", "In our tests on crystals of molecules, so narrow a gap in r²SCAN+rVV10 was typically 25 to 40% narrower than HSE06's, which may itself be too narrow."]}, "run_times": {"this_property": ["HSE06 single point with band energies (60 atoms, 24 k-points, bands at 4 k-points): 53 s on 32 vCPUs (Intel Xeon).", "r²SCAN+rVV10 single point with independent-particle optics (60 atoms, 36 k-points, 18-point k-mesh for the optics, 225 bands, k·p interpolation between the k-points): 55 s on 16 vCPUs (Intel Xeon).", "r²SCAN+rVV10 single point with independent-particle optics (60 atoms, 36 k-points, 1 k-point for the optics, 72 empty bands): 38 s on 16 vCPUs (Intel Xeon).", "Together these used 53 vCPU-minutes."]}}